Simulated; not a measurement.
{"formula": "Mg2In3Sn3", "space_group": "Pmmm", "property": "relaxed structure and formation energy", "method": {"name": "r²SCAN", "program": "dft", "known_error": "On alloys and other crystals with few anions or none in our tests, it missed measured formation enthalpies by 0.05 eV per atom and volumes by 1.5% on average. Its competing phases and elements may have used any of our builds. Put on one zero, their energies agreed within 0.13 meV per atom in nine of ten, but about one magnetic run in fifty ended in another state."}, "notes": ["A learned potential took the relaxation's first steps, and DFT finished it. No distortion of lower symmetry was looked for, except any that an order of spins or orbitals brings, so the crystal may be unstable against one.", "The values with spin–orbit coupling rest on a further run, with no atom moved. All the others leave it out.", "The hull is built from a list of measured and predicted phases of these elements, in the same method. Most of those were relaxed by a learned potential and then loosely by DFT, which in a few left the potential's cell as it was.", "The states at the Fermi level are averaged over about 0.1 eV.", "A label such as In1 counts that element's sites, in the structure's order.", "The formation energy is relative to hcp Mg, tetragonal In and grey Sn.", "Our list of phases has no other structure of this formula, so none was compared.", "r²SCAN puts grey tin, the reference for Sn, about 0.1 eV per atom too far below white tin, the metal (against the real difference in Mehl et al., arXiv:2010.07168). So a metal's formation energy can be about 0.1 eV too high for each Sn atom, as our fit to measured intermetallics also finds, with a wide scatter. That changes its energy above the hull only where elemental Sn is a competing phase."], "values": {"formation_energy_eV_per_atom": 0.009, "energy_above_hull_meV_per_atom": 106, "cohesive_energy_eV_per_atom": 2.54, "band_gap_eV": 0.0, "states_at_fermi_level_per_eV_per_atom": 0.41, "unenhanced_sommerfeld_coefficient_mJ_per_K2_per_mol_of_atoms": 0.96, "density_g_per_cm3": 6.22, "volume_Å3_per_atom": 24.99, "magnetic_order": "none", "formation_energy_with_spin_orbit_eV_per_atom": 0.009, "band_gap_with_spin_orbit_eV": 0.0, "states_at_fermi_level_with_spin_orbit_per_eV_per_atom": 0.41, "dimensions_of_bonding": 3, "is_polar": false, "nearest_neighbours_Å": {"In–In": 3.13, "Mg–Sn": 3.14, "In–Sn": 3.16}, "neighbours": {"Mg": "6 Sn (2 at 3.14, 2 at 3.15 and 2 at 3.36 Å) and 6 In (2 at 3.35 and 4 at 3.38 Å) [cuboctahedron]", "In1": "4 In at 3.13 Å, 4 Mg at 3.35 Å and 4 Sn at 3.38 Å [cuboctahedron]", "In2": "2 In at 3.13 Å, 6 Sn (2 at 3.16, 2 at 3.34 and 2 at 3.37 Å) and 4 Mg at 3.38 Å [cuboctahedron]", "Sn1": "4 Mg at 3.14 Å and 8 In (4 at 3.34 and 4 at 3.38 Å) [cuboctahedron]", "Sn2": "4 Mg at 3.15 Å, 4 In at 3.37 Å and 4 Sn at 3.38 Å [cuboctahedron]", "Sn3": "4 In at 3.16 Å, 4 Mg at 3.36 Å and 4 Sn at 3.38 Å [cuboctahedron]"}, "lowest_mixture_of_other_formulas": [{"formula": "Mg2Sn", "space_group": "Fm-3m", "share_of_atoms": 0.375, "formation_energy_eV_per_atom": -0.26, "structure_is_from": "the Materials Project"}, {"formula": "In", "share_of_atoms": 0.375}, {"formula": "Sn", "share_of_atoms": 0.25}], "energy_above_that_mixture_meV_per_atom": 106}, "structure": {"cell": {"a": 4.48, "b": 5.054, "c": 8.83}, "sites": [["Mg", "2q", 0, 0, 0.2495], ["In", "1e", 0, 0.5, 0], ["In", "2t", 0.5, 0.5, 0.2479], ["Sn", "1b", 0.5, 0, 0], ["Sn", "1d", 0.5, 0, 0.5], ["Sn", "1g", 0, 0.5, 0.5]], "relaxed_in": "r²SCAN", "before_relaxation": {"source": "a calculated one from the Alexandria database", "space_group": "Pmmm", "cell": {"a": 4.64, "b": 4.816, "c": 9.158}, "sites": [["Mg", "2q", 0, 0, 0.2491], ["In", "1e", 0, 0.5, 0], ["In", "2t", 0.5, 0.5, 0.2478], ["Sn", "1b", 0.5, 0, 0], ["Sn", "1d", 0.5, 0, 0.5], ["Sn", "1g", 0, 0.5, 0.5]]}}, "notes_on_the_results": {"notes": ["No moments survive from a start with parallel spins."]}, "run_times": {"relaxation_and_ground_state": ["The learned potential PET-MAD, first guess at the structure, which DFT may not use (8 atoms): 14 s on 4 vCPUs (AMD EPYC).", "r²SCAN single point, 3 runs (8 atoms): from 8 s (180 k-points, light settings) to 15 s (180 k-points, spin-polarised, light settings) on 4 vCPUs (AMD EPYC), summing to 34 s.", "r²SCAN relaxation, 2 runs (8 atoms): 11 s (180 k-points, 8 steps) and 14 s (432 k-points, 4 steps) on 16 vCPUs (AMD EPYC).", "r²SCAN single point with band energies (8 atoms, 252 k-points, bands at 215 k-points): 9 s on 16 vCPUs (AMD EPYC).", "r²SCAN single point with density of states (8 atoms, 108 k-points, 864-point k-mesh for the density of states): 13 s on 16 vCPUs (AMD EPYC).", "r²SCAN+SOC single point with density of states (8 atoms, 108 k-points, 864-point k-mesh for the density of states): 20 s on 16 vCPUs (AMD EPYC).", "Together these used 21 vCPU-minutes."]}}